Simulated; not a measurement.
{"formula": "Hf2CoP", "space_group": "P2_1/m", "property": "plasma frequency and Fermi velocity", "method": {"name": "r²SCAN", "program": "The DFT code and BoltzTraP2 26.3.1", "known_error": "In our tests on 28 metals, its plasma frequencies missed the measured ones by 13% in the median and were mostly too high, most of all in the magnets Fe and FeSn, at 1.7 and 2.6 times the measured."}, "notes": ["BoltzTraP2 interpolated the bands from 445 irreducible k-points. The sums over the Fermi surface are at 300 K, without spin–orbit coupling. The plasma frequency is Drude's, unscreened. All electrons are taken to have one mean free path λ, which isn't calculated. Correlations that make electrons heavier are left out.", "The remaining notes are on the crystal's structure and ground state.", "r²SCAN puts the magnetic metals Cr, Fe and Co too low in energy beside many of their compounds, so one that has been made can seem unstable, most of all where that element is among its competing phases."], "values": {"plasma_frequency_eV": 3.5, "rms_fermi_velocity_1e5_m_per_s": 3.59, "resistivity_times_mean_free_path_1e-16_ohm_m2": 15.3, "lowest_plasma_frequency_eV": 2.66, "highest_plasma_frequency_eV": 3.9, "resistivity_times_mean_free_path_along_best_axis_1e-16_ohm_m2": 12.4, "resistivity_times_mean_free_path_along_worst_axis_1e-16_ohm_m2": 23.7}, "structure": {"cell": {"a": 5.156, "b": 3.573, "c": 7.373, "beta": 109.25}, "sites": [["Hf", "2e", 0.2039, 0.25, 0.4187], ["Hf", "2e", 0.7277, 0.25, 0.9363], ["Co", "2e", 0.1407, 0.25, 0.7887], ["P", "2e", 0.6382, 0.25, 0.289]], "relaxed_in": "r²SCAN", "starting_structure": "a calculated one from the Materials Project"}, "ground_state": {"method": "r²SCAN", "program": "dft", "energy_above_hull_meV_per_atom": 22, "magnetic_order": "none"}, "notes_on_the_results": {"notes": ["The plasma frequency is 3.90 eV at 34° from the normal to the ab plane, 3.81 along b and 2.66 at 34° from a, with a root mean square of 3.50.", "The resistivity times λ is 12.4 × 10⁻¹⁶ Ω m² along b, 13.6 at 29° from the normal to the bc plane and 23.7 at 29° from c, with a harmonic mean of 15.3."]}, "run_times": {"this_property": ["r²SCAN single point with band energies, 3 runs (8 atoms, 336 k-points): from 11 s (bands at 162 k-points) to 17 s (bands at 320 k-points) on 16 vCPUs (AMD EPYC), summing to 45 s.", "BoltzTraP2, band interpolation and Boltzmann transport, 2 runs (8 atoms): 3 s (5 bands, 162 irreducible k-points) and 3 s (6 bands, 445 irreducible k-points) on 4 vCPUs (Intel Xeon).", "Together these used 12 vCPU-minutes."]}}